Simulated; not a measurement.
{"material": "amorphous SiO₂/largely crystalline HfO₂ with an oxide layer of 75% La and 25% B", "family": "dipole layers between amorphous silica and largely crystalline hafnia", "design": {"dopant": "B", "codopant": "La", "share": 75}, "added_cations_1e14_per_cm2": {"B": 1.81, "La": 5.44}, "method": "Learned potentials made this structure. NEP89 quenched the two films, and PET-MAD relaxed them, and then, with every mass set to 25 u, melted the middle of the stack at 5000 K, held it at 3200 K for 4.5 ps, cooled it to 1400 K in 9 ps and then to 100 K, and relaxed it. r²SCAN at 500 eV (PAW, Γ point, dipole correction) then relaxed it for up to 12 steps, towards 0.12 eV/Å. Atoms tagged 0 stayed where the potentials put them, and those tagged 2 moved as one body. The undoped stacks' and crystalline oxides' values were calculated beforehand in the DFT code, with the same PAW files. A threshold shift is the vacuum step of a blank, which is the same stack with a layer of HfO₂, less this stack's.", "check_against_measurements": "This method missed its check: for six elements, differences between mean shifts were 0.32 V off, where 0.25 was allowed and predicting no change gives 0.44. That supports a large change's direction, and not its size. The other quantities are unchecked.", "limits": "There is no silicon channel, gate metal or fixed charge, and the layer was put at the interface by hand. The potentials have no explicit long-range electrostatics. PET-MAD's energies favour large dipoles more than r²SCAN's do, so it probably exaggerates differences between layers. The slab's free faces can set its gap. The melt's height is fixed by an assumed volume for each oxide, which the added thickness mostly repeats.", "note": "This is one small glass. Its step scatters from glass to glass by 0.6 to 1.2 V, depending on the layer, so only the mean of many is a prediction. A state's shares are as the DFT code divides it among the atoms, and another division would give other shares.", "zero_of_the_shifts": "The blank only adds HfO₂ to HfO₂, which should shift nothing, yet its vacuum step lies 0.26 ± 0.05 V from that of the stack with no layer, for an unknown cause. So the zero of these shifts is unsure by about that much, and those from the blank were mostly more negative than the measured ones.", "threshold_shift_of_all_cells_V": {"mean": -0.609, "standard_error": 0.068, "cells": 127, "mean_from_the_stack_with_no_layer": -0.345}, "r2SCAN": {"vacuum_step_hafnia_less_silica_eV": -0.093, "slab_gap_eV": 3.892, "highest_filled_state_shares": {"Si": 0.0, "O": 0.94, "Hf": 0.05, "La": 0.0, "B": 0.0}, "lowest_empty_state_shares": {"Si": 0.0, "O": 0.43, "Hf": 0.47, "La": 0.09, "B": 0.0}, "threshold_shift_V": -0.304, "largest_force_left_eV_per_angstrom": 0.117, "dopants": {"B": {"effective_coordination_number": 3.44, "oxygen_bond_angstrom": 1.421, "share_of_its_oxygens_on_Si": 0.71, "share_of_its_oxygens_on_Hf": 0.29}, "La": {"effective_coordination_number": 5.43, "oxygen_bond_angstrom": 2.447, "share_of_its_oxygens_on_Si": 0.5, "share_of_its_oxygens_on_Hf": 0.67}}, "Si_O_Si_bridges": 39, "oxygens_on_one_Si": 18, "O_O_bonds": 0}, "structure_from_the_learned_potentials": {"cell_angstrom": [10.5, 10.5, 30.0], "elements": "Si O O Si Si Si Si O O Si Si O Si O O O O O O Si O O Si O O O O Si O Si O Si O O O O O O Si O O O Si O Si O Si Si O Si O Si Si O O Si O O O O O O O Si O Si O O O O O O O O O O Hf O O O O O O Hf Hf O Hf Hf Hf Hf O Hf O O Hf Hf Hf O O O O O O Hf Hf O O O O O O O Hf O O Hf O O O O O Hf O Hf O O O O O O O Hf O Hf O Hf Hf O O O Hf O Hf Hf La O O La O O B O O B O La La La La O O O O O", "tags": "11100111110010101000110110011010100010101011100001110010100110110111010111121121121111111211121121112122112111212211122121112212122112112111221111111111111111111111", "positions_angstrom": [[4.189, 7.962, 14.766], [3.991, 4.422, 10.649], [6.565, 8.568, 11.658], [3.596, 3.694, 6.448], [5.059, 10.08, 8.268], [9.112, 4.257, 14.614], [4.256, 5.484, 11.866], [4.754, 8.663, 16.141], [2.694, 5.157, 15.079], [1.716, 7.031, 11.54], [6.963, 6.134, 8.035], [6.933, 4.547, 8.326], [0.017, 9.511, 10.939], [4.485, 0.013, 5.057], [3.394, 1.497, 15.523], [4.47, 0.942, 7.571], [0.545, 0.152, 12.017], [0.477, 1.61, 7.715], [4.698, 9.013, 7.12], [1.615, 8.083, 6.906], [3.63, 2.774, 17.893], [10.089, 5.718, 9.17], [4.222, 6.594, 6.4], [10.415, 4.042, 11.254], [7.982, 3.688, 10.561], [10.227, 4.294, 7.057], [6.672, 10.283, 8.434], [5.865, 9.669, 12.659], [5.404, 5.141, 18.265], [5.058, 1.201, 6.054], [8.479, 4.39, 13.087], [3.952, 9.093, 5.656], [10.121, 10.313, 9.578], [4.401, 7.62, 5.12], [2.312, 8.982, 5.697], [0.42, 6.954, 6.834], [5.696, 6.123, 11.574], [8.428, 6.353, 7.332], [4.27, 3.249, 9.542], [5.656, 6.439, 7.143], [1.144, 8.339, 10.746], [4.059, 3.789, 7.995], [4.005, 0.475, 10.745], [3.542, 1.874, 10.059], [7.221, 3.263, 9.234], [4.502, 2.638, 5.604], [7.608, 0.792, 7.535], [0.862, 3.185, 7.532], [8.03, 2.126, 8.407], [6.747, 7.128, 10.86], [9.287, 9.047, 11.869], [0.606, 4.769, 9.995], [9.959, 5.845, 7.573], [2.048, 3.235, 6.431], [6.804, 10.417, 13.734], [10.395, 0.1, 7.968], [6.629, 7.169, 9.256], [1.39, 3.783, 8.958], [3.802, 5.15, 5.799], [4.322, 9.819, 9.646], [5.238, 0.391, 11.788], [8.996, 0.065, 7.106], [9.075, 2.769, 15.242], [4.314, 2.479, 16.36], [0.916, 9.347, 7.707], [8.978, 3.478, 11.791], [5.788, 2.698, 9.659], [4.228, 4.714, 13.309], [6.688, 1.162, 6.219], [1.689, 5.79, 10.532], [2.917, 7.122, 7.315], [8.191, 6.539, 11.156], [3.391, 9.771, 18.968], [1.724, 3.19, 20.124], [9.095, 10.01, 20.179], [6.82, 0.32, 24.943], [10.218, 1.804, 16.718], [0.435, 0.643, 15.336], [8.749, 6.096, 23.303], [9.639, 8.373, 17.913], [8.036, 8.535, 15.046], [10.014, 4.056, 22.561], [10.469, 8.135, 15.127], [8.135, 1.005, 19.251], [1.175, 6.43, 14.85], [10.262, 5.204, 19.969], [5.624, 3.133, 18.743], [5.727, 6.099, 20.247], [0.288, 2.397, 21.607], [5.347, 5.896, 23.812], [9.195, 7.616, 21.118], [5.648, 2.293, 21.904], [5.109, 7.764, 19.104], [3.66, 9.487, 23.771], [5.331, 9.722, 20.196], [10.427, 6.036, 21.926], [7.686, 7.674, 22.596], [4.006, 0.652, 20.904], [8.631, 0.718, 17.361], [6.845, 9.811, 18.772], [6.732, 4.897, 24.786], [7.679, 6.212, 19.469], [0.452, 7.597, 23.067], [5.58, 9.938, 23.752], [2.948, 7.828, 19.706], [6.684, 8.337, 20.916], [7.493, 2.762, 22.853], [6.325, 6.122, 22.117], [3.642, 5.769, 20.296], [3.924, 8.309, 21.431], [2.071, 2.559, 22.687], [5.72, 1.887, 16.953], [2.824, 0.631, 22.515], [6.145, 7.966, 23.923], [7.082, 7.553, 17.317], [8.948, 7.288, 16.349], [3.001, 6.986, 17.784], [6.465, 0.352, 22.135], [4.705, 4.183, 22.789], [6.584, 4.089, 20.49], [3.593, 6.627, 24.314], [3.039, 4.177, 21.614], [1.206, 8.035, 20.531], [2.542, 1.306, 19.32], [8.628, 9.353, 23.214], [9.972, 0.888, 22.658], [4.316, 3.043, 20.409], [8.984, 2.483, 24.892], [0.36, 6.235, 16.696], [1.92, 5.722, 22.28], [4.54, 1.373, 23.339], [8.445, 4.315, 19.7], [9.276, 2.439, 20.208], [8.262, 1.012, 23.773], [2.588, 7.992, 14.882], [10.33, 9.354, 21.855], [8.386, 4.139, 23.988], [1.355, 0.707, 20.819], [0.764, 6.839, 12.837], [6.246, 1.466, 19.891], [2.543, 7.755, 23.07], [1.538, 9.686, 22.819], [5.113, 6.875, 17.266], [8.203, 8.248, 19.312], [8.837, 7.093, 13.091], [7.726, 3.181, 18.278], [1.121, 0.794, 17.996], [1.61, 4.927, 18.231], [0.884, 3.361, 16.836], [3.273, 6.818, 12.014], [1.781, 0.75, 12.015], [9.05, 1.993, 12.311], [0.168, 4.681, 14.336], [4.088, 4.998, 14.733], [2.74, 10.41, 11.54], [9.176, 0.258, 13.601], [1.904, 2.923, 14.409], [1.346, 9.266, 16.698], [6.666, 10.059, 16.192], [4.786, 8.756, 13.513], [4.602, 3.901, 15.568], [1.975, 1.976, 12.467], [8.443, 5.539, 15.364], [4.747, 6.389, 15.123]]}, "structure_after_r2SCAN": {"cell_angstrom": [10.5, 10.5, 30.0], "elements": "Si O O Si Si Si Si O O Si Si O Si O O O O O O Si O O Si O O O O Si O Si O Si O O O O O O Si O O O Si O Si O Si Si O Si O Si Si O O Si O O O O O O O Si O Si O O O O O O O O O O Hf O O O O O O Hf Hf O Hf Hf Hf Hf O Hf O O Hf Hf Hf O O O O O O Hf Hf O O O O O O O Hf O O Hf O O O O O Hf O Hf O O O O O O O Hf O Hf O Hf Hf O O O Hf O Hf Hf La O O La O O B O O B O La La La La O O O O O", "tags": "11100111110010101000110110011010100010101011100001110010100110110111010111121121121111111211121121112122112111212211122121112212122112112111221111111111111111111111", "positions_angstrom": [[4.66, 8.16, 14.699], [4.159, 4.531, 10.655], [6.903, 8.681, 11.562], [3.596, 3.694, 6.448], [5.059, 10.08, 8.268], [9.664, 4.494, 14.56], [4.44, 5.646, 11.834], [5.24, 8.944, 16.018], [3.15, 5.484, 15.404], [1.898, 7.171, 11.459], [6.963, 6.134, 8.035], [6.933, 4.547, 8.326], [0.218, 9.649, 10.869], [4.485, 0.013, 5.057], [4.006, 1.646, 15.649], [4.47, 0.942, 7.571], [0.767, 0.47, 11.671], [0.477, 1.61, 7.715], [4.698, 9.013, 7.12], [1.615, 8.083, 6.906], [4.234, 3.081, 17.932], [10.141, 5.754, 9.162], [4.222, 6.594, 6.4], [10.52, 4.021, 11.195], [8.04, 3.791, 10.569], [10.227, 4.294, 7.057], [6.672, 10.283, 8.434], [6.253, 9.817, 12.563], [5.965, 5.533, 18.243], [5.058, 1.201, 6.054], [8.857, 4.573, 13.112], [3.952, 9.093, 5.656], [10.073, 10.296, 9.537], [4.401, 7.62, 5.12], [2.312, 8.982, 5.697], [0.42, 6.954, 6.834], [5.923, 6.229, 11.647], [8.428, 6.353, 7.332], [4.339, 3.309, 9.559], [5.656, 6.439, 7.143], [1.368, 8.502, 10.659], [4.059, 3.789, 7.995], [4.189, 0.557, 10.81], [3.62, 1.951, 10.149], [7.276, 3.289, 9.258], [4.502, 2.638, 5.604], [7.608, 0.792, 7.535], [0.862, 3.185, 7.532], [8.03, 2.126, 8.407], [6.976, 7.189, 10.862], [9.632, 9.216, 11.966], [0.676, 4.823, 9.983], [9.959, 5.845, 7.573], [2.048, 3.235, 6.431], [7.208, 10.515, 13.646], [10.395, 0.1, 7.968], [6.713, 7.154, 9.276], [1.39, 3.783, 8.958], [3.802, 5.15, 5.799], [4.32, 9.892, 9.671], [5.564, 0.487, 11.662], [8.996, 0.065, 7.106], [9.599, 3.032, 15.246], [4.891, 2.728, 16.408], [0.916, 9.347, 7.707], [9.077, 3.587, 11.791], [5.842, 2.72, 9.673], [4.287, 5.002, 13.348], [6.688, 1.162, 6.219], [1.733, 5.87, 10.536], [2.917, 7.122, 7.315], [8.426, 6.626, 11.169], [4.011, 10.174, 18.978], [2.364, 3.578, 20.113], [9.712, 10.45, 20.184], [7.446, 0.766, 24.951], [10.798, 2.073, 16.678], [0.994, 0.896, 15.311], [9.376, 6.543, 23.31], [10.209, 8.72, 17.904], [8.644, 8.941, 15.084], [10.64, 4.502, 22.569], [11.028, 8.39, 15.179], [8.732, 1.434, 19.239], [1.597, 6.655, 14.828], [10.903, 5.621, 19.978], [6.243, 3.548, 18.746], [6.38, 6.532, 20.249], [0.906, 2.85, 21.601], [5.974, 6.343, 23.82], [9.815, 8.056, 21.128], [6.279, 2.752, 21.916], [5.694, 8.175, 19.082], [4.286, 9.934, 23.778], [5.917, 10.136, 20.203], [11.059, 6.481, 21.937], [8.312, 8.121, 22.604], [4.612, 1.111, 20.896], [9.184, 1.071, 17.357], [7.443, 10.217, 18.782], [7.358, 5.344, 24.794], [8.307, 6.657, 19.416], [1.078, 8.044, 23.074], [6.206, 10.385, 23.76], [3.549, 8.205, 19.729], [7.284, 8.741, 20.906], [8.12, 3.209, 22.861], [6.952, 6.562, 22.12], [4.281, 6.228, 20.323], [4.559, 8.772, 21.427], [2.698, 3.006, 22.695], [6.347, 2.264, 16.967], [3.45, 1.078, 22.523], [6.772, 8.414, 23.93], [7.576, 7.938, 17.221], [9.506, 7.62, 16.38], [3.524, 7.42, 17.802], [7.091, 0.798, 22.143], [5.332, 4.63, 22.797], [7.249, 4.548, 20.469], [4.22, 7.074, 24.322], [3.667, 4.611, 21.621], [1.844, 8.492, 20.589], [3.09, 1.629, 19.294], [9.255, 9.8, 23.222], [10.599, 1.334, 22.666], [4.988, 3.55, 20.434], [9.611, 2.93, 24.9], [0.818, 6.449, 16.703], [2.547, 6.169, 22.288], [5.166, 1.82, 23.347], [9.09, 4.747, 19.66], [9.893, 2.863, 20.197], [8.888, 1.459, 23.781], [3.064, 8.159, 14.805], [10.958, 9.813, 21.878], [9.012, 4.586, 23.995], [1.938, 1.119, 20.835], [1.044, 7.076, 12.83], [6.872, 1.913, 19.904], [3.17, 8.202, 23.078], [2.165, 10.133, 22.826], [5.65, 7.267, 17.276], [8.846, 8.7, 19.355], [9.069, 7.307, 13.098], [8.344, 3.597, 18.26], [1.685, 1.075, 17.988], [2.239, 5.243, 18.13], [1.513, 3.591, 16.79], [3.485, 6.99, 11.791], [1.986, 0.975, 12.046], [9.005, 2.105, 12.318], [0.735, 4.83, 14.258], [4.461, 5.302, 14.835], [3.047, 10.628, 11.853], [9.645, 0.498, 13.601], [2.59, 3.182, 14.467], [2.002, 9.581, 16.616], [7.192, 10.349, 16.209], [5.172, 8.876, 13.377], [5.024, 4.101, 15.486], [2.024, 2.158, 12.633], [9.078, 5.866, 15.271], [5.237, 6.605, 15.081]]}, "run_times": ["melt and quench of 2 cells with the learned potential PET-MAD, 64 runs (164 atoms): 2,073 to 5,187 s each on 4 vCPUs (AMD EPYC, Intel Xeon).", "r²SCAN relaxation, 127 runs (164 atoms): 141 to 1,256 s each on 16 vCPUs (AMD EPYC, Intel Xeon).", "HSE06 single point, 4 runs (164 atoms): 614 to 1,033 s each on 16 vCPUs (Intel Xeon)."]}